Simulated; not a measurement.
{"formula": "Ca2Cr2O7", "space_group": "C2/m", "property": "lattice thermal conductivity", "of": {"temperature_K": 600}, "method": {"name": "the phonons' Boltzmann equation with three-phonon, four-phonon and isotope scattering but none by spins, and wave-like tunnelling between branches, on forces from r²SCAN+U", "program": "The DFT code, phono3py 4.13 and FourPhonon 1.3, with our own scripts for the force constants", "known_error": "Our test against measurement left out runs that failed such a check."}, "notes": ["The crystal is taken as perfectly ordered, and any mixing of its elements on one kind of site, as in a solid solution, would usually lower the conductivity, and greatly if their masses differ widely.", "An element's sites are numbered in the order in which the structure lists them.", "Wavevectors q are in the reciprocal axes of the conventional cell. After ≡ comes the shortest equivalent one.", "The remaining notes are on the crystal's structure and ground state.", "r²SCAN+U can choose the wrong magnetic order, or give one to a crystal that really has none."], "caution": "Some of these results are doubtful; see the notes after them.", "structure": {"cell": {"a": 7.112, "b": 9.314, "c": 4.917, "beta": 101.72}, "sites": [["Ca", "4g", 0, 0.3068, 0], ["Cr", "4i", 0.2229, 0, 0.4102], ["O", "2c", 0, 0, 0.5], ["O", "4i", 0.3817, 0, 0.7135], ["O", "8j", 0.2365, 0.1493, 0.2227]], "relaxed_in": "r²SCAN+U (U = 1 eV on Cr)", "starting_structure": "a calculated one from the Alexandria database"}, "values": {"conductivity_W_per_m_K": null}, "ground_state": {"method": "r²SCAN+U", "program": "dft", "energy_above_hull_meV_per_atom": 91, "magnetic_order": "antiferromagnetic"}, "notes_on_the_results": {"notes": ["The conductivity isn't settled, since the fitted force constants miss the cubic forces by 25.1%, where the limit is 25%. That is a failure of the fit, which in a magnet or a metal can come of the electrons changing their state as the atoms move.", "Its phonons' widths are on average 8.2% of their frequencies, where we trust this perturbation theory only up to 8%. The solution itself came to 2.14 W/(m K), as a mean over directions. That and the figures below may be far off, and count as no values. In our tests, crystals that were too anharmonic mostly came out at 0.4 to 0.9 times their measured conductivities, but CuI at 4 times. The force constants were fitted to the forces in 62 randomly displaced supercells, with Born charges found by perturbation theory with PBEsol+U, on the crystal as relaxed in that, with a U of 2.8 eV on Cr.", "By direction, the solution came to 2.47 W/(m K) along a, 1.84 along b and 2.12 along c.", "The forces are those of the antiferromagnetic state that was calculated, at 0 K. Its spins or orbitals then have less symmetry than the crystal, so the fit averages the force constants over their domains, and misses the harmonic forces by 2.0%. Heat that the spins carry is left out, and so is their scattering of phonons. That scattering would lower the lattice's part, above all where the spins are disordered. In our test at 300 K, MnF₂, MnO and MnTe, and NiO and Fe₂O₃ with a U, came out at 0.7 to 1.4 times their measured conductivities, but Cr₂O₃ at 3.4 times.", "The heat capacity is 2.63 MJ/(m³ K). In displacements as large as classical thermal motion's, the cubic forces are 25% of the harmonic ones. The strongest bonds set that figure, which says little of a loosely held atom. Over all the modes, most of which carry little heat, the phonons' widths are on average 8.2% of their frequencies. Four-phonon collisions make 25% of the scattering of those that carry the heat.", "Half of the heat is carried by phonons below 73 cm⁻¹, and nine tenths below 304, in a spectrum that reaches 931 and whose widest gap runs from 475 to 566. Half is carried by free paths of over 3.4 nm, in modes that hold 1.8% of the heat capacity. Half is carried by phonons that are faster than 2.9 km/s, and half by those that live longer than 1.3 ps. These medians follow whichever modes still carry the heat, so more scattering can raise them.", "By frequency, in steps of 100 cm⁻¹ from zero, the shares of the heat are 61, 19, 10, 3, 0, 0 and 2%, with 4% above 700. By branch, counted from the lowest at each wavevector, the first 6 carry 21, 23, 17, 3, 2 and 3%, and the other 27 together 31%.", "These are the 8 modes with the largest shares of the heat on this mesh of 770 wavevectors, each with its number of equivalent wavevectors, its frequency, speed and lifetime, and their joint share: branch 3 at q = (0, 0, 1/11), ×2, 39 cm⁻¹, 6.1 km/s, 11 ps, 3.1%; branch 2 at q = (0, 1/5, 1/11), ×4, 32 cm⁻¹, 4.4 km/s, 8.1 ps, 2.4%; branch 2 at q = (0, 0, 1/11), ×2, 26 cm⁻¹, 4.3 km/s, 14 ps, 2.1%; branch 1 at q = (1/7, 0, 0), ×2, 23 cm⁻¹, 3.9 km/s, 14 ps, 1.8%; branch 2 at q = (0, 1/5, 0), ×2, 31 cm⁻¹, 4.3 km/s, 10 ps, 1.8%; branch 3 at q = (1/7, 0, 0), ×2, 44 cm⁻¹, 6.2 km/s, 4.5 ps, 1.5%; branch 3 at q = (0, 1/5, 0), ×2, 40 cm⁻¹, 5.2 km/s, 5.4 ps, 1.4%; branch 1 at q = (0, 1/5, 1/11), ×4, 24 cm⁻¹, 2.7 km/s, 12 ps, 1.4%. The modes nearest Γ also stand for the longer waves that the mesh misses, so their shares, and those of the lowest frequencies, depend on the mesh. The four-phonon rates are sampled at random, so the lifetime and share of a mode that is scattered mostly that way can be far off.", "It would be 26% higher without four-phonon scattering, the same with one isotope of each element, and the same by relaxation times, which treat every collision as resisting the flow. Tunnelling between modes gives 34% of it, or 0.72 W/(m K), which is left out of the shares of the heat above. Our own correction for the longest sound waves, which phono3py's mesh samples poorly, gives 8% of the conductivity. In grains of 100 nm, whose walls scatter every phonon, it is 1.98 W/(m K), or 93% as much. That includes 0.73 W/(m K) of tunnelling, which was calculated again with the walls' scattering added to the modes' widths. Of the heat in those grains, tunnelling aside, half is carried below 83 cm⁻¹ and nine tenths below 342, and the lowest three branches carry 56%. With tunnelling, the conductivity within such a grain is 2.33 W/(m K) along a, 1.71 along b and 1.92 along c. Tunnelling isn't calculated again for the mean values without four-phonon scattering and with one isotope of each element, but is held at 0.72 W/(m K).", "By the fitted force constants, the lowest optical mode at Γ is 119 cm⁻¹, with 93% of its kinetic energy on O (44% on O2 and 43% on O1); and the lowest mode of the waves that double the cell, at q = (1, 0, 1/2) ≡ (0, 1, 1/2), is 47 cm⁻¹, with 50% of its kinetic energy on O (27% on O1 and 23% on O3), 31% on Cr and 18% on Ca. A mode can be low because its atoms are heavy, so these shares needn't show which atom is held most loosely.", "At 600 K its phonons are strongly damped. Heat then also shifts their frequencies, which is left out, and can change the value by a third or more.", "A separate calculation of its harmonic spectrum, by frozen waves, found no imaginary mode at its own wavevectors.", "The remaining notes are on the crystal's structure and ground state.", "Another structure of this formula, one built by analogy with a form of Ca₂V₂O₇, in space group P-1, lies 36 meV per atom below the crystal.", "In its magnetic order, a distortion shifts atoms by up to 0.01 Å, which is averaged out in the structure that is given.", "In our tests on oxides of tetravalent or pentavalent Cr, so narrow a gap in r²SCAN with a U was typically a quarter of HSE06's. So it may be several times too narrow, though the only one that we could set against measurement was too wide."]}, "run_times": {"this_property": ["Drawing of randomly displaced supercells: 2 s on 4 vCPUs (AMD EPYC).", "r²SCAN+U single point, 67 runs (spin-polarised): from 93 s (66 atoms, 24 k-points) to 22 min (110 atoms, 18 k-points) on 16 vCPUs, summing to 8.7 h.", "r²SCAN+U single point (110 atoms, 36 k-points, spin-polarised): 22 min on 32 vCPUs (Intel Xeon).", "PBEsol+U single point, 10 runs (22 atoms, spin-polarised): from 15 s (18 k-points, light settings) to 82 s (36 k-points) on 4 vCPUs (Intel Xeon), summing to 6.2 min.", "PBEsol+U single point (22 atoms, 144 k-points, spin-polarised): 41 s on 16 vCPUs (AMD EPYC).", "PBEsol+U search for the lowest filling of the orbitals, 2 runs (22 atoms, 2×2×2 k-mesh, spin-polarised, light settings): 13 s to 1.8 min each on 4 vCPUs (Intel Xeon).", "PBEsol+U relaxation, 2 runs (22 atoms, spin-polarised): 34 s (120 k-points, 2 steps) and 69 s (60 k-points, 9 steps) on 16 vCPUs (Intel Xeon).", "PBEsol+U single point with band energies, 2 runs (22 atoms, 120 k-points, spin-polarised): 15 s (bands at 6 k-points) and 56 s (bands at 114 k-points) on 16 vCPUs (Intel Xeon).", "PBEsol+U DFPT permittivity and Born charges with their ground state (22 atoms, 120 k-points, further k-points of its own for the field's response, spin-polarised): 3.3 min on 16 vCPUs (Intel Xeon).", "phono3py and FourPhonon, phonon Boltzmann transport with three-phonon scattering and randomly sampled four-phonon processes, after a fit of force constants to given forces (11 atoms, 770 three-phonon q-points): 4.9 min on 16 vCPUs (Intel Xeon).", "Together these used 155 vCPU-hours."]}}